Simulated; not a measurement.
{"formula": "Y3O2F5", "space_group": "Pnma", "property": "large polarons", "method": {"name": "r²SCAN, by Fröhlich's model and Feynman's solution of it, from the band masses, the Born charges and the vibrations at Γ", "program": "dft", "known_error": "In our tests on six simple semiconductors and halides, the electrons' coupling lay within 20% of the value that follows from measurements in five (listed by Devreese, arXiv:cond-mat/0004497) and was half of it in CuCl (whose measured phonon we took from memory), and holes, edges of d or f bands and compounds of Pb, Bi or Po weren't tested."}, "notes": ["Masses are in electron masses, at the polar phonons' energy from each band edge, and α is the Fröhlich coupling. The model leaves out short-range forces, which can trap a carrier whatever its α.", "The remaining notes are on the crystal's structure and ground state.", "The gap of a halide in r²SCAN is typically 25 to 35% too narrow, by our tests."], "values": {"electron_frohlich_coupling": 3.58, "electron_polaron_binding_meV": 203, "electron_polaron_mass_m_e": 1.7, "hole_frohlich_coupling": null, "hole_polaron_binding_meV": null, "hole_polaron_mass_m_e": null, "mean_longitudinal_polar_phonon_meV": 54}, "structure": {"cell": {"a": 5.633, "b": 17.103, "c": 5.382}, "sites": [["Y", "4c", 0.2382, 0.25, 0.041], ["Y", "8d", 0.1759, 0.0973, 0.4626], ["O", "8d", 0.0365, 0.6682, 0.7962], ["F", "4c", 0.1156, 0.25, 0.6363], ["F", "8d", 0.112, 0.5132, 0.7168], ["F", "8d", 0.1638, 0.6264, 0.3278]], "relaxed_in": "r²SCAN", "starting_structure": "a guess, made by putting other elements into another crystal's structure, and relaxing or resizing it with learned potentials"}, "ground_state": {"method": "r²SCAN", "program": "dft", "energy_above_hull_meV_per_atom": 0, "magnetic_order": "none"}, "notes_on_the_results": {"notes": ["ε∞ is 2.91 and ε₀ is 12.6, and 1/ε∞ − 1/ε₀, as a mean over directions, is 0.261. The longitudinal polar modes that screen most lie between 23 and 76 meV. One mean stands for them only roughly.", "Electrons, at Γ: the conductivity mass is 0.75, and α uses ⟨√m⟩² = 0.69. Summed over the polar modes, α is 3.58, and with a mean phonon of 54 meV the length √(ħ/2mω) is 10.1 Å. The polaron is bound by 203 meV, and its mass is 1.7.", "Holes, at Γ: by our interpolation, one of their bands is flat, or curves the other way, in some direction, so no mass is given, and the model isn't applied.", "Each band within 0.12 eV of an edge is calculated out to 0.4 Å⁻¹ from it, and interpolated smoothly between the calculated directions. The conductivity mass is from the carriers' mean squared speed in those bands, by Boltzmann's weights. Their kT is set to two fifths of the phonons' energy, so that a parabolic band's current would be carried at that energy.", "For the coupling and the range of masses, a band is taken as a parabola in each direction, which understates α and the polaron's mass where it flattens further out. Where it doesn't reach the phonons' energy, the parabola is fitted where it comes nearest to that, and is rough. In the coupling, a split-off band counts by its Boltzmann factor at 300 K, or is left out if it's over 0.04 eV away and flat in some direction. A polaron's mass is the conductivity mass times the factor that Feynman's whole solution gives for the ellipsoid that best fits its band."]}, "run_times": {"this_property": ["r²SCAN DFPT Γ-point phonons, permittivity and Born charges with their ground state (40 atoms, 18 k-points, further k-points of its own for the field's response): 2.5 min on 16 vCPUs (Intel Xeon).", "r²SCAN single point with band energies, 4 runs (40 atoms, 18 k-points): from 13 s (bands at 16 k-points) to 39 s (bands at 56 k-points) on 16 vCPUs (Intel Xeon), summing to 99 s.", "r²SCAN single point with band energies (40 atoms, 18 k-points, bands at 169 k-points): 3.2 min on 16 vCPUs (Intel Xeon).", "Together these used 2.0 vCPU-hours."]}}